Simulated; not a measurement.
{"material": "Ni₂B on Ge(001)", "family": "metallic compounds on silicon and germanium", "design": {"semiconductor": "Ge", "face": "(001)", "contact": "Ni2B"}, "name": "Ni₂B on Ge(001)", "semiconductor": "Ge", "semiconductor_face": "(001)", "contact": "Ni2B", "contact_structure": "relaxed from COD 1511265", "contact_space_group": "I4/mcm", "spin": "none, so any magnetic order is left out", "terminating_element": null, "segregated_element": null, "method": "Periodic cells of alternating semiconductor and contact, each with two interfaces and its own orientation of the contact, which takes the strain. The learned potential PET-MAD chose each cell's endings and arrangement. Our DFT code then relaxed all but the semiconductor's middle in r²SCAN (PAW, 480 eV). A barrier joins r²SCAN's Fermi level to the bulk's HSE06 band edges through the electrostatic potential in that middle, with spin–orbit coupling in the valence edge. It and the interface energy are means of the cell's two interfaces. The interface energy is against the bulk semiconductor and the strained contact, whose strain energy is the learned potential's, at the chemical potentials given, which are in the middle of any range that is left free, and against the pure element for any added atoms. That with no reservoir has each cell at the potentials that favour it least, of those that the two crystals allow. A relaxation has settled once its forces are under 0.12 eV/Å and the next step promises under 0.03 eV, or once they are under 0.35 eV/Å and two steps have gained under 0.03 eV.", "check_against_measurements": {"summary": "This method failed its comparison with measurements on such contacts. Against published barriers of 12 compound contacts on Si and Ge, half of them sputtered nitrides and most with one reading, it was 0.30 eV off (root mean square). The difference between two contacts was 0.36 eV off, which is worse than the 0.26 eV of predicting none, and had the right sign in only 7 of 18 pairs that differ by 0.2 eV or more. Three of the nitrides, including the worst miss, had an amorphous layer at the interface, which the calculation lacks, but it fails without them too. SiGe and interface energies are unchecked. So these values are this method's, and aren't known to be a real contact's.", "properties": {}}, "known_limit": "In the comparison with measurements, six of the seven contacts on Ge whose electron barriers were calculated under 0.35 eV measure 0.49 to 0.60 eV. So a low calculated electron barrier on Ge, or a high one for holes, is probably not a real contact's.", "notes": ["every interface is clean and at 0 K; the search lets the outer 3 to 4 Å of each crystal mix, which for a reactive metal can take up most or all of the contact, as that may be only 11 Å thick", "the search is short and can miss the lowest arrangement, and the barriers have no image lowering or band bending", "the k-mesh is shifted to leave out the zone's centre, so states at a band's very edge aren't sampled; a negative barrier means that the Fermi level lies in the band, and its size is rough", "VASP supplied the band edges' small steps from the k-mesh to the true extrema, and the spin–orbit shift"], "caution": "Some of these results are doubtful; see the notes after them.", "electron_barrier_eV": 0.55, "hole_barrier_eV": 0.11, "hse06_band_gap_eV": 0.65, "interface_energy_J_per_m2": 1.17, "interface_energy_with_no_reservoir_J_per_m2": 1.39, "values_are": "means over the cells", "cells_without_a_result": 0, "barrier_standard_error_eV": 0.08, "barrier_standard_error_is": "from the 0.14 eV by which such a contact's cells usually scatter", "chemical_potentials_against_the_elements_eV": {"Ge": 0.0, "Ni": -0.22, "B": -0.43}, "cells": [{"contact_face": "(101)", "contact_strains_percent": [4.3, -3.4], "area_angstrom2": 96.6, "formula": "B51Ge108Ni110", "electron_barrier_eV": 0.5, "hole_barrier_eV": 0.15, "interface_energy_J_per_m2": 1.05, "k_mesh": [4, 2, 1], "largest_force_eV_per_angstrom": 0.046, "relaxation_settled": true, "thickest_mixed_layer_angstrom": 1.2, "contact_atoms": 161, "contact_atoms_over_3.6_angstrom_from_the_semiconductors": 100, "structure_from_the_learned_potential": {"lattice_angstrom": [[8.027, 0.0, 0.0], [0.0, 12.04, 0.0], [-3.403, 5.281, 39.922]], "species": ["Ni", "Ni", "Ni", "Ni", "Ni", "Ni", "Ni", "Ni", "Ni", "Ni", "Ni", "Ni", "B", "B", "B", "B", "B", "B", "Ni", "Ni", "Ni", "Ni", "Ni", "Ni", "Ni", "Ni", "Ni", "Ni", "Ni", "B", "B", "B", "Ni", "Ni", "Ni", "Ni", "Ni", "Ni", "Ge", "Ge", "Ge", "Ni", "Ge", "Ge", "Ge", "Ni", "Ge", "Ge", "Ge", "Ge", "Ge", "Ge", "Ge", "Ge", "Ge", "Ge", "Ge", "Ge", "Ge", "Ge", "Ge", "Ge", "Ge", "Ge", "Ge", "Ge", "Ge", "Ge", "Ge", "Ge", "Ge", "Ge", "Ge", "Ge", "Ge", "Ge", "Ge", "Ge", "Ge", "Ge", "Ge", "Ge", "Ge", "Ge", "Ge", "Ge", "Ge", "Ge", "Ge", "Ge", "Ge", "Ge", "Ge", "Ge", "Ge", "Ge", "Ge", "Ge", "Ge", "Ge", "Ge", "Ge", "Ge", "Ge", "Ge", "Ge", "Ge", "Ge", "Ge", "Ge", "Ge", "Ge", "Ge", "Ge", "Ge", "Ge", "Ge", "Ge", "Ge", "Ge", "Ge", "Ge", "Ge", "Ge", "Ge", "Ge", "Ge", "Ge", "Ge", "Ge", "Ge", "Ge", "Ge", "Ge", "Ge", "Ge", "Ge", "Ge", "Ge", "Ge", "Ge", "Ge", "Ni", "Ge", "Ge", "Ge", "Ge", "Ge", "Ge", "Ni", "Ni", "Ni", "Ni", "Ni", "Ni", "Ni", "Ni", "B", "Ni", "B", "B", "Ni", "B", "B", "B", "Ni", "Ni", "Ni", "Ni", "Ni", "Ni", "Ni", "Ni", "B", "B", "B", "B", "B", "B", "Ni", "Ni", "Ni", "Ni", "Ni", "Ni", "Ni", "Ni", "Ni", "Ni", "Ni", "Ni", "B", "B", "B", "B", "B", "B", "Ni", "Ni", "Ni", "Ni", "Ni", "Ni", "Ni", "Ni", "Ni", "Ni", "Ni", "Ni", "B", "B", "B", "B", "B", "B", "Ni", "Ni", "Ni", "Ni", "Ni", "Ni", "Ni", "Ni", "Ni", "Ni", "Ni", "Ni", "B", "B", "B", "B", "B", "B", "Ni", "Ni", "Ni", "Ni", "Ni", "Ni", "Ni", "Ni", "Ni", "Ni", "Ni", "Ni", "B", "B", "B", "B", "B", "B", "Ni", "Ni", "Ni", "Ni", "Ni", "Ni", "Ni", "Ni", "Ni", "Ni", "Ni", "Ni", "B", "B", "B", "B", "B", "B"], "cartesian_positions_angstrom": [[0.077, 0.15, -15.553], [6.776, 8.204, -15.552], [1.355, 4.153, -15.56], [2.784, 8.206, -15.55], [4.084, 0.185, -15.553], [5.51, 4.212, -15.533], [3.406, 3.626, -14.54], [6.047, 11.612, -14.458], [0.722, 7.608, -14.478], [2.051, 11.615, -14.442], [4.74, 7.588, -14.444], [7.369, 3.481, -14.267], [0.597, 5.557, -14.248], [7.211, 1.436, -14.216], [3.218, 1.5, -14.211], [5.851, 9.466, -14.178], [1.853, 9.465, -14.179], [4.586, 5.512, -14.19], [1.227, 1.948, -13.964], [5.234, 1.991, -13.979], [7.89, 10.001, -13.952], [3.879, 10.008, -13.924], [6.655, 6.0, -13.902], [2.646, 6.07, -13.91], [1.423, 4.164, -13.057], [5.327, 4.141, -12.888], [7.899, 12.104, -12.857], [3.936, 0.108, -12.813], [6.829, 8.184, -12.726], [0.842, 8.604, -12.75], [4.85, 8.604, -12.728], [3.339, 4.558, -12.705], [2.817, 8.178, -12.67], [5.855, 10.488, -12.298], [1.838, 10.458, -12.29], [3.404, 2.557, -12.339], [0.698, 6.579, -12.27], [4.656, 6.547, -12.234], [1.873, 0.813, -11.985], [7.452, 4.587, -11.94], [5.867, 0.972, -11.967], [7.894, 2.349, -11.872], [7.852, 10.04, -11.315], [3.85, 10.068, -11.304], [6.598, 6.768, -10.878], [2.25, 4.34, -10.825], [2.545, 6.672, -10.826], [4.568, 4.651, -10.727], [1.356, 2.165, -9.868], [6.723, 1.976, -9.773], [5.894, 10.092, -9.769], [1.87, 10.128, -9.765], [5.892, 4.022, -8.654], [2.082, 7.934, -8.657], [6.096, 7.91, -8.645], [1.957, 4.274, -8.556], [1.966, 0.158, -8.47], [6.129, 0.039, -8.402], [4.063, 7.956, -7.181], [7.948, 4.134, -7.176], [0.059, 7.993, -7.183], [3.955, 3.946, -7.127], [4.03, 0.054, -7.11], [0.051, 12.027, -6.951], [4.007, 2.004, -5.647], [4.02, 5.973, -5.702], [4.023, 10.011, -5.736], [-0.009, 2.089, -5.691], [-0.01, 6.056, -5.673], [0.016, 9.968, -5.664], [6.02, 10.033, -4.257], [6.02, 2.007, -4.257], [6.02, 6.02, -4.257], [2.007, 10.033, -4.257], [2.007, 2.007, -4.257], [2.007, 6.02, -4.257], [6.02, 12.04, -2.838], [6.02, 4.013, -2.838], [6.02, 8.027, -2.838], [2.007, 12.04, -2.838], [2.007, 4.013, -2.838], [2.007, 8.027, -2.838], [0.0, 8.027, -1.419], [0.0, 0.0, -1.419], [0.0, 4.013, -1.419], [4.013, 8.027, -1.419], [4.013, 0.0, -1.419], [4.013, 4.013, -1.419], [0.0, 10.033, 0.0], [0.0, 2.007, 0.0], [0.0, 6.02, 0.0], [4.013, 10.033, 0.0], [4.013, 2.007, 0.0], [4.013, 6.02, 0.0], [2.007, 6.02, 1.419], [2.007, 10.033, 1.419], [2.007, 2.007, 1.419], [6.02, 6.02, 1.419], [6.02, 10.033, 1.419], [6.02, 2.007, 1.419], [2.007, 8.027, 2.838], [2.007, 12.04, 2.838], [2.007, 4.013, 2.838], [6.02, 8.027, 2.838], [6.02, 12.04, 2.838], [6.02, 4.013, 2.838], [4.013, 4.013, 4.257], [4.013, 8.027, 4.257], [4.013, 0.0, 4.257], [8.027, 4.013, 4.257], [8.027, 8.027, 4.257], [8.027, 0.0, 4.257], [4.014, 6.019, 5.678], [4.025, 10.05, 5.691], [4.016, 1.985, 5.7], [8.031, 6.023, 5.673], [8.006, 10.046, 5.683], [7.999, 1.99, 5.688], [1.994, 10.129, 7.074], [2.004, 6.019, 7.096], [1.982, 1.911, 7.09], [6.028, 6.02, 7.104], [6.02, 10.04, 7.156], [6.016, 1.976, 7.167], [1.999, 8.125, 8.415], [2.022, 3.923, 8.425], [6.066, 4.029, 8.555], [6.005, 8.005, 8.568], [6.006, 12.014, 8.656], [1.944, 12.027, 8.669], [4.006, 3.96, 9.876], [0.05, 8.027, 9.908], [3.928, 8.089, 9.92], [0.1, 3.915, 9.947], [3.979, 12.03, 10.074], [7.965, 11.95, 10.194], [3.322, 5.998, 11.036], [0.795, 5.983, 11.044], [4.367, 2.056, 11.392], [3.645, 10.011, 11.51], [0.501, 2.099, 11.645], [7.619, 9.727, 11.712], [7.676, 0.061, 12.607], [6.392, 2.253, 12.985], [1.607, 10.285, 13.107], [5.517, 10.255, 13.146], [2.699, 2.266, 13.161], [0.013, 6.21, 13.318], [4.033, 6.24, 13.338], [0.288, 8.404, 14.165], [1.648, 0.336, 14.209], [5.616, 0.306, 14.22], [6.896, 4.282, 14.232], [4.292, 8.385, 14.246], [2.925, 4.322, 14.3], [0.751, 2.712, 14.455], [6.074, 6.691, 14.536], [7.687, 0.734, 14.572], [3.466, 10.754, 14.609], [6.324, 8.765, 14.634], [3.664, 0.762, 14.652], [2.057, 6.703, 14.646], [2.32, 8.772, 14.654], [4.981, 4.739, 14.659], [0.974, 4.744, 14.666], [4.759, 2.686, 14.692], [7.441, 10.709, 14.682], [6.806, 2.129, 15.799], [1.428, 10.175, 15.847], [2.698, 2.136, 15.852], [5.395, 10.149, 15.872], [0.025, 6.132, 15.881], [4.072, 6.148, 15.894], [7.931, 3.951, 16.021], [1.24, 8.027, 16.038], [5.259, 8.002, 16.049], [2.59, 12.025, 16.049], [6.603, 12.03, 16.046], [3.897, 3.99, 16.093], [7.277, 8.482, 16.394], [0.585, 0.447, 16.405], [4.606, 0.454, 16.422], [3.258, 8.48, 16.44], [5.924, 4.455, 16.454], [1.883, 4.468, 16.478], [7.394, 10.633, 17.419], [6.055, 6.623, 17.428], [2.029, 6.627, 17.436], [3.387, 10.635, 17.435], [4.714, 2.591, 17.437], [0.696, 2.582, 17.441], [0.049, 7.071, 17.754], [1.4, 11.096, 17.747], [2.729, 3.059, 17.751], [4.065, 7.072, 17.77], [5.412, 11.081, 17.758], [6.748, 3.058, 17.751], [1.199, 8.97, 17.942], [2.545, 0.936, 17.954], [3.869, 4.946, 17.976], [5.217, 8.957, 17.961], [6.564, 0.953, 17.932], [7.877, 4.933, 17.966], [7.195, 8.391, 19.074], [0.502, 0.365, 19.076], [1.828, 4.365, 19.088], [3.171, 8.392, 19.081], [4.529, 0.369, 19.073], [5.845, 4.37, 19.088], [6.98, 6.248, 19.278], [0.298, 10.267, 19.272], [1.63, 2.231, 19.288], [2.96, 6.252, 19.287], [4.312, 10.266, 19.28], [5.645, 2.233, 19.283], [0.977, 6.715, 19.602], [2.323, 10.734, 19.597], [3.658, 2.704, 19.603], [4.994, 6.716, 19.601], [6.345, 10.733, 19.595], [7.669, 2.705, 19.607], [1.138, 8.874, 20.635], [2.478, 0.842, 20.638], [3.807, 4.856, 20.645], [5.152, 8.874, 20.632], [6.494, 0.843, 20.641], [7.817, 4.856, 20.647], [1.821, 5.325, 20.945], [3.161, 9.342, 20.948], [4.503, 1.313, 20.952], [5.828, 5.325, 20.958], [7.175, 9.338, 20.947], [0.488, 1.314, 20.956], [2.952, 7.204, 21.16], [4.303, 11.217, 21.154], [5.627, 3.184, 21.164], [6.959, 7.2, 21.154], [0.285, 11.214, 21.155], [1.613, 3.185, 21.166], [0.907, 6.622, 22.266], [2.265, 10.648, 22.278], [3.589, 2.615, 22.281], [4.926, 6.632, 22.289], [6.277, 10.64, 22.289], [7.604, 2.62, 22.284], [0.698, 4.487, 22.499], [2.047, 8.507, 22.503], [3.397, 0.482, 22.486], [4.716, 4.487, 22.494], [6.062, 8.51, 22.476], [7.41, 0.474, 22.498], [2.725, 4.962, 22.796], [4.072, 8.974, 22.788], [5.429, 0.959, 22.795], [6.742, 4.97, 22.803], [0.073, 8.992, 22.79], [1.416, 0.958, 22.798], [2.896, 7.11, 23.825], [4.246, 11.136, 23.825], [5.57, 3.1, 23.837], [6.903, 7.132, 23.826], [0.252, 11.132, 23.829], [1.544, 3.106, 23.846], [3.558, 3.582, 24.151], [4.879, 7.584, 24.175], [6.288, 11.592, 24.147], [7.573, 3.587, 24.164], [0.916, 7.6, 24.095], [2.279, 11.595, 24.169]]}, "structure_relaxed_in_r2scan": {"lattice_angstrom": [[8.027, 0.0, 0.0], [0.0, 12.04, 0.0], [-3.384, 5.325, 39.906]], "species": ["Ni", "Ni", "Ni", "Ni", "Ni", "Ni", "Ni", "Ni", "Ni", "Ni", "Ni", "Ni", "B", "B", "B", "B", "B", "B", "Ni", "Ni", "Ni", "Ni", "Ni", "Ni", "Ni", "Ni", "Ni", "Ni", "Ni", "B", "B", "B", "Ni", "Ni", "Ni", "Ni", "Ni", "Ni", "Ge", "Ge", "Ge", "Ni", "Ge", "Ge", "Ge", "Ni", "Ge", "Ge", "Ge", "Ge", "Ge", "Ge", "Ge", "Ge", "Ge", "Ge", "Ge", "Ge", "Ge", "Ge", "Ge", "Ge", "Ge", "Ge", "Ge", "Ge", "Ge", "Ge", "Ge", "Ge", "Ge", "Ge", "Ge", "Ge", "Ge", "Ge", "Ge", "Ge", "Ge", "Ge", "Ge", "Ge", "Ge", "Ge", "Ge", "Ge", "Ge", "Ge", "Ge", "Ge", "Ge", "Ge", "Ge", "Ge", "Ge", "Ge", "Ge", "Ge", "Ge", "Ge", "Ge", "Ge", "Ge", "Ge", "Ge", "Ge", "Ge", "Ge", "Ge", "Ge", "Ge", "Ge", "Ge", "Ge", "Ge", "Ge", "Ge", "Ge", "Ge", "Ge", "Ge", "Ge", "Ge", "Ge", "Ge", "Ge", "Ge", "Ge", "Ge", "Ge", "Ge", "Ge", "Ge", "Ge", "Ge", "Ge", "Ge", "Ge", "Ge", "Ge", "Ge", "Ge", "Ni", "Ge", "Ge", "Ge", "Ge", "Ge", "Ge", "Ni", "Ni", "Ni", "Ni", "Ni", "Ni", "Ni", "Ni", "B", "Ni", "B", "B", "Ni", "B", "B", "B", "Ni", "Ni", "Ni", "Ni", "Ni", "Ni", "Ni", "Ni", "B", "B", "B", "B", "B", "B", "Ni", "Ni", "Ni", "Ni", "Ni", "Ni", "Ni", "Ni", "Ni", "Ni", "Ni", "Ni", "B", "B", "B", "B", "B", "B", "Ni", "Ni", "Ni", "Ni", "Ni", "Ni", "Ni", "Ni", "Ni", "Ni", "Ni", "Ni", "B", "B", "B", "B", "B", "B", "Ni", "Ni", "Ni", "Ni", "Ni", "Ni", "Ni", "Ni", "Ni", "Ni", "Ni", "Ni", "B", "B", "B", "B", "B", "B", "Ni", "Ni", "Ni", "Ni", "Ni", "Ni", "Ni", "Ni", "Ni", "Ni", "Ni", "Ni", "B", "B", "B", "B", "B", "B", "Ni", "Ni", "Ni", "Ni", "Ni", "Ni", "Ni", "Ni", "Ni", "Ni", "Ni", "Ni", "B", "B", "B", "B", "B", "B"], "cartesian_positions_angstrom": [[0.08, 0.141, -15.555], [6.778, 8.198, -15.537], [1.371, 4.153, -15.547], [2.788, 8.201, -15.544], [4.082, 0.172, -15.549], [5.507, 4.192, -15.527], [3.41, 3.617, -14.523], [6.056, 11.605, -14.456], [0.728, 7.605, -14.49], [2.054, 11.604, -14.433], [4.734, 7.586, -14.437], [7.378, 3.483, -14.263], [0.587, 5.549, -14.236], [7.225, 1.448, -14.224], [3.219, 1.502, -14.213], [5.859, 9.471, -14.184], [1.861, 9.468, -14.192], [4.589, 5.516, -14.208], [1.235, 1.951, -13.964], [5.235, 1.981, -13.986], [7.892, 9.997, -13.956], [3.873, 9.998, -13.932], [6.65, 6.026, -13.904], [2.636, 6.071, -13.9], [1.435, 4.158, -13.036], [5.333, 4.142, -12.906], [7.911, 12.124, -12.876], [3.942, 0.121, -12.834], [6.826, 8.193, -12.694], [0.845, 8.609, -12.779], [4.847, 8.605, -12.746], [3.348, 4.571, -12.703], [2.815, 8.185, -12.635], [5.853, 10.487, -12.293], [1.835, 10.461, -12.277], [3.446, 2.561, -12.339], [0.676, 6.596, -12.278], [4.625, 6.532, -12.226], [1.889, 0.825, -11.975], [7.436, 4.601, -11.941], [5.878, 0.953, -11.967], [7.912, 2.361, -11.848], [7.846, 10.012, -11.298], [3.849, 10.056, -11.283], [6.569, 6.752, -10.86], [2.281, 4.283, -10.804], [2.512, 6.631, -10.824], [4.587, 4.651, -10.723], [1.315, 2.136, -9.846], [6.7, 1.958, -9.788], [5.88, 10.095, -9.766], [1.847, 10.124, -9.765], [5.848, 3.954, -8.629], [2.118, 7.928, -8.67], [6.132, 7.927, -8.638], [1.938, 4.246, -8.542], [1.932, 0.149, -8.462], [6.099, 0.043, -8.398], [4.087, 7.966, -7.189], [7.925, 4.132, -7.179], [0.095, 7.998, -7.185], [3.923, 3.952, -7.097], [4.004, 0.058, -7.107], [0.025, 12.027, -6.949], [4.001, 2.003, -5.638], [4.02, 5.994, -5.702], [4.027, 10.01, -5.738], [-0.02, 2.086, -5.695], [-0.009, 6.059, -5.674], [0.021, 9.968, -5.664], [6.02, 10.033, -4.257], [6.02, 2.007, -4.257], [6.02, 6.02, -4.257], [2.007, 10.033, -4.257], [2.007, 2.007, -4.257], [2.007, 6.02, -4.257], [6.02, 12.04, -2.838], [6.02, 4.013, -2.838], [6.02, 8.027, -2.838], [2.007, 12.04, -2.838], [2.007, 4.013, -2.838], [2.007, 8.027, -2.838], [0.0, 8.027, -1.419], [0.0, 0.0, -1.419], [0.0, 4.013, -1.419], [4.013, 8.027, -1.419], [4.013, 0.0, -1.419], [4.013, 4.013, -1.419], [0.0, 10.033, 0.0], [0.0, 2.007, 0.0], [0.0, 6.02, 0.0], [4.013, 10.033, 0.0], [4.013, 2.007, 0.0], [4.013, 6.02, 0.0], [2.007, 6.02, 1.419], [2.007, 10.033, 1.419], [2.007, 2.007, 1.419], [6.02, 6.02, 1.419], [6.02, 10.033, 1.419], [6.02, 2.007, 1.419], [2.007, 8.027, 2.838], [2.007, 12.04, 2.838], [2.007, 4.013, 2.838], [6.02, 8.027, 2.838], [6.02, 12.04, 2.838], [6.02, 4.013, 2.838], [4.013, 4.013, 4.257], [4.013, 8.027, 4.257], [4.013, 0.0, 4.257], [8.027, 4.013, 4.257], [8.027, 8.027, 4.257], [8.027, 0.0, 4.257], [4.01, 6.018, 5.687], [4.029, 10.049, 5.692], [4.018, 1.988, 5.695], [8.026, 6.024, 5.674], [8.005, 10.046, 5.679], [7.996, 1.991, 5.682], [1.992, 10.12, 7.067], [1.992, 6.027, 7.105], [1.979, 1.923, 7.076], [6.028, 6.024, 7.109], [6.028, 10.046, 7.156], [6.015, 1.989, 7.157], [1.975, 8.128, 8.43], [2.005, 3.931, 8.422], [6.056, 4.029, 8.553], [5.991, 8.014, 8.564], [6.019, 12.034, 8.633], [1.957, 12.032, 8.646], [3.984, 3.972, 9.86], [0.02, 8.024, 9.926], [3.916, 8.084, 9.915], [0.085, 3.936, 9.954], [3.994, 12.023, 10.042], [7.981, 12.012, 10.161], [3.318, 6.004, 11.046], [0.791, 5.995, 11.075], [4.294, 2.055, 11.351], [3.659, 10.007, 11.475], [0.463, 2.101, 11.63], [7.657, 9.846, 11.625], [7.676, 0.088, 12.632], [6.298, 2.219, 12.928], [1.635, 10.244, 13.1], [5.537, 10.221, 13.13], [2.654, 2.231, 13.156], [0.027, 6.188, 13.352], [4.022, 6.202, 13.354], [0.302, 8.391, 14.209], [1.648, 0.304, 14.221], [5.603, 0.283, 14.231], [6.895, 4.251, 14.232], [4.296, 8.354, 14.277], [2.918, 4.295, 14.316], [0.744, 2.694, 14.501], [6.07, 6.673, 14.528], [7.681, 0.725, 14.59], [3.466, 10.751, 14.64], [6.325, 8.734, 14.649], [3.652, 0.745, 14.659], [2.062, 6.696, 14.671], [2.317, 8.751, 14.666], [4.973, 4.711, 14.674], [0.962, 4.717, 14.693], [4.753, 2.676, 14.714], [7.425, 10.715, 14.682], [6.786, 2.1, 15.805], [1.424, 10.153, 15.848], [2.692, 2.116, 15.854], [5.406, 10.122, 15.867], [0.026, 6.122, 15.891], [4.08, 6.133, 15.9], [7.916, 3.926, 16.054], [1.227, 7.994, 16.077], [5.249, 7.959, 16.079], [2.576, 11.989, 16.087], [6.586, 11.996, 16.083], [3.883, 3.957, 16.127], [7.269, 8.467, 16.403], [0.581, 0.44, 16.402], [4.599, 0.446, 16.428], [3.25, 8.468, 16.441], [5.925, 4.442, 16.45], [1.88, 4.461, 16.484], [7.404, 10.622, 17.424], [6.064, 6.606, 17.442], [2.039, 6.613, 17.442], [3.398, 10.618, 17.437], [4.719, 2.577, 17.444], [0.698, 2.57, 17.446], [0.056, 7.072, 17.758], [1.416, 11.102, 17.731], [2.737, 3.061, 17.751], [4.075, 7.074, 17.766], [5.424, 11.087, 17.743], [6.75, 3.054, 17.746], [1.201, 8.968, 17.943], [2.551, 0.942, 17.957], [3.868, 4.95, 17.98], [5.219, 8.956, 17.958], [6.564, 0.949, 17.94], [7.876, 4.936, 17.968], [7.195, 8.388, 19.072], [0.505, 0.361, 19.066], [1.823, 4.362, 19.086], [3.174, 8.392, 19.078], [4.524, 0.358, 19.07], [5.84, 4.365, 19.081], [6.979, 6.242, 19.299], [0.299, 10.264, 19.287], [1.627, 2.227, 19.299], [2.963, 6.249, 19.306], [4.317, 10.261, 19.293], [5.642, 2.225, 19.298], [0.98, 6.727, 19.597], [2.328, 10.744, 19.588], [3.656, 2.712, 19.602], [4.996, 6.728, 19.6], [6.345, 10.741, 19.586], [7.666, 2.714, 19.602], [1.149, 8.882, 20.628], [2.483, 0.85, 20.636], [3.815, 4.865, 20.641], [5.161, 8.882, 20.634], [6.498, 0.848, 20.634], [7.827, 4.867, 20.641], [1.833, 5.347, 20.931], [3.175, 9.364, 20.939], [4.513, 1.331, 20.935], [5.84, 5.348, 20.939], [7.193, 9.364, 20.929], [0.495, 1.332, 20.938], [2.964, 7.221, 21.163], [4.307, 11.232, 21.157], [5.63, 3.203, 21.161], [6.972, 7.219, 21.158], [0.296, 11.235, 21.155], [1.616, 3.2, 21.165], [0.918, 6.639, 22.258], [2.266, 10.658, 22.269], [3.592, 2.626, 22.271], [4.936, 6.647, 22.278], [6.285, 10.652, 22.272], [7.603, 2.633, 22.269], [0.698, 4.496, 22.504], [2.055, 8.524, 22.499], [3.398, 0.491, 22.496], [4.716, 4.498, 22.493], [6.065, 8.52, 22.484], [7.416, 0.487, 22.498], [2.726, 4.981, 22.788], [4.083, 9.007, 22.79], [5.437, 0.976, 22.782], [6.744, 4.988, 22.79], [0.078, 9.016, 22.782], [1.418, 0.977, 22.788], [2.915, 7.133, 23.813], [4.263, 11.162, 23.817], [5.577, 3.117, 23.817], [6.922, 7.154, 23.817], [0.264, 11.151, 23.827], [1.552, 3.119, 23.832], [3.573, 3.613, 24.127], [4.906, 7.623, 24.148], [6.311, 11.631, 24.118], [7.591, 3.62, 24.136], [0.939, 7.636, 24.071], [2.3, 11.634, 24.14]]}}, {"contact_face": "(101)", "contact_strains_percent": [5.5, -4.5], "area_angstrom2": 96.6, "formula": "B40Ge108Ni98", "electron_barrier_eV": 0.56, "hole_barrier_eV": 0.09, "interface_energy_J_per_m2": 1.07, "k_mesh": [4, 2, 1], "largest_force_eV_per_angstrom": 0.096, "relaxation_settled": true, "thickest_mixed_layer_angstrom": 1.9, "contact_atoms": 138, "contact_atoms_over_3.6_angstrom_from_the_semiconductors": 72, "structure_from_the_learned_potential": {"lattice_angstrom": [[-8.027, 0.0, 0.0], [-4.013, -12.04, 0.0], [-1.469, -2.736, 37.611]], "species": ["Ni", "Ni", "Ni", "Ni", "Ni", "Ni", "Ni", "Ni", "Ni", "B", "Ni", "Ni", "B", "B", "B", "Ni", "B", "B", "Ni", "Ni", "Ni", "Ni", "Ni", "Ni", "Ni", "Ni", "Ge", "Ni", "Ge", "B", "Ni", "Ge", "Ni", "Ge", "Ni", "Ge", "Ni", "Ni", "Ni", "Ni", "Ge", "Ni", "Ge", "Ni", "Ge", "Ge", "Ge", "Ge", "Ge", "Ge", "Ge", "Ge", "Ge", "Ge", "Ge", "Ge", "Ge", "Ge", "Ge", "Ge", "Ge", "Ge", "Ge", "Ge", "Ge", "Ge", "Ge", "Ge", "Ge", "Ge", "Ge", "Ge", "Ge", "Ge", "Ge", "Ge", "Ge", "Ge", "Ge", "Ge", "Ge", "Ge", "Ge", "Ge", "Ge", "Ge", "Ge", "Ge", "Ge", "Ge", "Ge", "Ge", "Ge", "Ge", "Ge", "Ge", "Ge", "Ge", "Ge", "Ge", "Ge", "Ge", "Ge", "Ge", "Ge", "Ge", "Ge", "Ge", "Ge", "Ge", "Ge", "Ge", "Ge", "Ge", "Ge", "Ge", "Ge", "Ge", "Ge", "Ge", "Ge", "Ge", "Ge", "Ge", "Ge", "Ge", "Ge", "Ge", "Ge", "Ge", "Ge", "Ge", "Ge", "Ge", "Ge", "Ge", "Ge", "Ge", "Ge", "Ni", "Ni", "Ge", "Ge", "Ge", "Ge", "Ge", "Ni", "Ge", "Ni", "Ni", "Ni", "Ni", "Ni", "Ni", "B", "B", "Ni", "Ni", "B", "Ni", "Ni", "Ni", "Ni", "Ni", "Ni", "Ni", "Ni", "Ni", "B", "B", "B", "B", "B", "B", "Ni", "Ni", "Ni", "Ni", "Ni", "Ni", "Ni", "Ni", "Ni", "Ni", "Ni", "Ni", "B", "B", "B", "B", "B", "B", "Ni", "Ni", "Ni", "Ni", "Ni", "Ni", "Ni", "Ni", "Ni", "Ni", "Ni", "Ni", "B", "B", "B", "B", "B", "B", "Ni", "Ni", "Ni", "Ni", "Ni", "Ni", "Ni", "Ni", "Ni", "Ni", "Ni", "Ni", "B", "B", "B", "B", "B", "B", "Ni", "Ni", "Ni", "Ni", "Ni", "Ni", "Ni", "Ni", "Ni", "Ni", "Ni", "Ni", "B", "B", "B", "B", "B", "B"], "cartesian_positions_angstrom": [[-7.971, -0.663, -16.638], [-10.684, -8.661, -16.631], [-9.336, -4.672, -16.613], [-7.36, -10.714, -16.622], [-5.973, -6.694, -16.624], [-4.695, -2.645, -16.58], [-5.301, -11.068, -15.563], [-8.668, -9.095, -15.517], [-7.334, -5.143, -15.444], [-1.496, -1.18, -15.489], [-2.68, -3.145, -15.451], [-5.991, -0.987, -15.428], [-4.212, -9.205, -15.473], [-7.577, -7.276, -15.413], [-2.916, -5.218, -15.404], [-3.936, -7.122, -15.334], [-6.201, -3.116, -15.215], [-8.862, -11.235, -15.217], [-3.452, -0.698, -15.067], [-4.859, -4.66, -15.024], [-8.247, -2.802, -14.926], [-6.071, -8.659, -14.954], [-10.826, -10.612, -14.906], [-9.455, -6.558, -14.904], [-7.357, -10.548, -14.014], [-8.137, -0.537, -14.02], [-5.913, -6.442, -13.872], [-4.644, -2.449, -13.838], [-10.242, -8.477, -13.79], [-6.665, -1.963, -13.722], [-7.912, -7.975, -13.489], [-2.212, -1.919, -13.48], [-3.287, -5.63, -13.427], [-8.994, -4.605, -13.402], [-6.643, -3.994, -13.363], [-5.048, -10.436, -13.36], [-5.257, -0.119, -13.246], [-4.383, -8.057, -12.991], [-10.908, -10.334, -12.339], [-8.376, -2.452, -12.262], [-4.626, -4.129, -12.237], [-9.519, -6.561, -12.209], [-8.493, -10.29, -12.019], [-6.492, -9.202, -11.973], [-7.169, -0.537, -11.86], [-4.207, -1.622, -11.515], [-7.422, -6.996, -11.452], [-3.813, -6.51, -11.207], [-4.244, -9.122, -10.881], [-1.891, -2.031, -10.425], [-6.165, -1.979, -10.031], [-10.004, -10.034, -9.981], [-9.748, -6.113, -9.934], [-5.856, -6.063, -9.842], [-6.304, -9.899, -9.787], [-2.015, -3.949, -8.741], [-1.968, -0.075, -8.725], [-6.096, -3.98, -8.571], [-9.928, -8.049, -8.472], [-6.045, -0.013, -8.54], [-6.016, -7.985, -8.295], [-4.005, -3.999, -7.208], [-3.965, -0.04, -7.193], [-8.111, -3.986, -7.159], [-4.052, -12.026, -7.146], [-3.93, -8.04, -7.042], [-8.025, -8.02, -6.953], [-8.045, -5.964, -5.659], [-8.036, -1.991, -5.703], [-4.0, -5.99, -5.698], [-4.008, -2.017, -5.716], [-8.016, -10.095, -5.676], [-4.012, -10.054, -5.666], [-6.02, -10.033, -4.257], [-6.02, -6.02, -4.257], [-10.033, -10.033, -4.257], [-2.007, -6.02, -4.257], [-2.007, -2.007, -4.257], [-6.02, -2.007, -4.257], [-6.02, -8.027, -2.838], [-6.02, -4.013, -2.838], [-10.033, -8.027, -2.838], [-2.007, -4.013, -2.838], [-2.007, 0.0, -2.838], [-6.02, 0.0, -2.838], [-4.013, -12.04, -1.419], [-4.013, -8.027, -1.419], [-8.027, -12.04, -1.419], [-8.027, -8.027, -1.419], [-8.027, -4.013, -1.419], [-4.013, -4.013, -1.419], [-4.013, -10.033, 0.0], [-4.013, -6.02, 0.0], [-8.027, -10.033, 0.0], [-8.027, -6.02, 0.0], [-8.027, -2.007, 0.0], [-4.013, -2.007, 0.0], [-6.02, -2.007, 1.419], [-10.033, -10.033, 1.419], [-2.007, -2.007, 1.419], [-6.02, -10.033, 1.419], [-6.02, -6.02, 1.419], [-2.007, -6.02, 1.419], [-6.02, 0.0, 2.838], [-10.033, -8.027, 2.838], [-2.007, 0.0, 2.838], [-6.02, -8.027, 2.838], [-6.02, -4.013, 2.838], [-2.007, -4.013, 2.838], [-4.013, -4.013, 4.257], [-8.027, -12.04, 4.257], [-8.027, -4.013, 4.257], [-4.013, -12.04, 4.257], [-4.013, -8.027, 4.257], [-8.027, -8.027, 4.257], [-3.995, -2.011, 5.711], [-8.054, -10.014, 5.676], [-7.978, -2.011, 5.664], [-4.018, -10.025, 5.7], [-4.036, -6.029, 5.742], [-8.059, -6.032, 5.631], [-1.93, -2.09, 7.086], [-6.059, -10.006, 7.104], [-6.145, -6.048, 7.112], [-10.033, -9.981, 7.144], [-6.018, -1.97, 7.155], [-9.974, -6.02, 7.131], [-2.041, -0.044, 8.403], [-6.156, -4.023, 8.505], [-10.002, -11.965, 8.586], [-9.981, -7.989, 8.61], [-1.884, -4.054, 8.617], [-6.088, -8.04, 8.648], [-4.065, -4.562, 9.639], [-4.148, -11.561, 9.898], [-3.878, -0.735, 9.946], [-4.089, -7.11, 9.939], [-7.964, -3.962, 10.26], [-7.883, -8.468, 10.49], [-10.118, -8.033, 10.916], [-9.744, -11.675, 10.949], [-7.757, -1.588, 11.2], [-4.247, -2.938, 11.474], [-7.081, -10.937, 11.458], [-6.121, -6.975, 11.714], [-3.606, -9.807, 11.707], [-7.214, -5.092, 12.175], [-2.283, -6.037, 12.29], [-5.109, -11.798, 12.345], [-8.831, -9.726, 12.347], [-4.037, -7.624, 12.374], [-5.858, -1.604, 12.528], [-2.351, -3.638, 12.569], [-8.349, -7.262, 12.675], [-8.823, -11.777, 12.824], [-5.978, -3.658, 12.892], [-5.916, -9.2, 12.855], [-3.26, -1.169, 12.866], [-1.346, -1.728, 12.902], [-4.567, -5.103, 12.934], [-7.937, -3.082, 13.073], [-10.672, -11.236, 13.16], [-7.181, -11.027, 13.954], [-10.482, -8.884, 13.979], [-9.058, -5.089, 14.054], [-5.834, -7.002, 14.064], [-4.392, -2.975, 14.102], [-7.794, -0.973, 14.135], [-1.749, -0.462, 14.306], [-4.45, -8.5, 14.292], [-3.039, -4.496, 14.348], [-9.148, -10.458, 14.331], [-6.386, -2.491, 14.392], [-7.735, -6.542, 14.486], [-4.684, -10.633, 14.518], [-6.614, -4.678, 14.549], [-3.315, -6.611, 14.533], [-7.992, -8.711, 14.547], [-1.902, -2.605, 14.65], [-5.256, -0.611, 14.645], [-5.95, -9.005, 15.65], [-9.317, -7.062, 15.664], [-4.584, -4.989, 15.684], [-10.668, -11.017, 15.669], [-3.237, -0.978, 15.692], [-7.907, -3.032, 15.713], [-3.44, -3.1, 15.977], [-8.129, -5.15, 15.938], [-4.79, -7.1, 15.927], [-9.504, -9.152, 15.849], [-6.136, -11.128, 15.879], [-6.8, -1.098, 15.972], [-2.066, -4.618, 16.201], [-6.74, -6.614, 16.261], [-3.438, -8.608, 16.165], [-8.098, -10.628, 16.185], [-0.752, -0.568, 16.246], [-5.407, -2.582, 16.257], [-1.863, -2.432, 17.266], [-6.552, -4.426, 17.277], [-3.217, -6.442, 17.256], [-7.923, -8.453, 17.252], [-4.569, -10.424, 17.249], [-5.225, -0.389, 17.268], [-3.832, -1.885, 17.544], [-8.519, -3.938, 17.534], [-5.17, -5.904, 17.549], [-9.883, -7.938, 17.52], [-6.533, -9.921, 17.516], [-11.215, -11.923, 17.536], [-4.033, -4.016, 17.794], [-8.732, -6.042, 17.775], [-5.395, -8.025, 17.78], [-10.08, -10.017, 17.754], [-2.711, 0.029, 17.78], [-7.391, -1.998, 17.8], [-2.004, -4.419, 18.891], [-6.709, -6.396, 18.914], [-3.369, -8.418, 18.89], [-8.067, -10.415, 18.884], [-0.691, -0.388, 18.892], [-5.365, -2.384, 18.884], [-5.574, -4.521, 19.139], [-2.219, -6.496, 19.162], [-6.92, -8.525, 19.121], [-3.57, -10.515, 19.119], [-4.244, -0.497, 19.138], [-0.871, -2.476, 19.162], [-4.187, -6.016, 19.419], [-8.875, -8.0, 19.424], [-5.526, -10.006, 19.41], [-6.199, 0.037, 19.418], [-2.834, -1.98, 19.401], [-7.528, -3.977, 19.429], [-3.99, -3.822, 20.386], [-8.666, -5.82, 20.502], [-5.358, -7.829, 20.435], [-10.054, -9.814, 20.458], [-6.702, -11.83, 20.407], [-7.321, -1.795, 20.511], [-5.952, -3.303, 20.72], [-2.634, -5.314, 20.782], [-7.329, -7.319, 20.744], [-3.974, -9.275, 20.805], [-8.633, -11.3, 20.765], [-1.245, -1.251, 20.776]]}, "structure_relaxed_in_r2scan": {"lattice_angstrom": [[-8.027, 0.0, 0.0], [-4.013, -12.04, 0.0], [-1.507, -2.79, 37.588]], "species": ["Ni", "Ni", "Ni", "Ni", "Ni", "Ni", "Ni", "Ni", "Ni", "B", "Ni", "Ni", "B", "B", "B", "Ni", "B", "B", "Ni", "Ni", "Ni", "Ni", "Ni", "Ni", "Ni", "Ni", "Ge", "Ni", "Ge", "B", "Ni", "Ge", "Ni", "Ge", "Ni", "Ge", "Ni", "Ni", "Ni", "Ni", "Ge", "Ni", "Ge", "Ni", "Ge", "Ge", "Ge", "Ge", "Ge", "Ge", "Ge", "Ge", "Ge", "Ge", "Ge", "Ge", "Ge", "Ge", "Ge", "Ge", "Ge", "Ge", "Ge", "Ge", "Ge", "Ge", "Ge", "Ge", "Ge", "Ge", "Ge", "Ge", "Ge", "Ge", "Ge", "Ge", "Ge", "Ge", "Ge", "Ge", "Ge", "Ge", "Ge", "Ge", "Ge", "Ge", "Ge", "Ge", "Ge", "Ge", "Ge", "Ge", "Ge", "Ge", "Ge", "Ge", "Ge", "Ge", "Ge", "Ge", "Ge", "Ge", "Ge", "Ge", "Ge", "Ge", "Ge", "Ge", "Ge", "Ge", "Ge", "Ge", "Ge", "Ge", "Ge", "Ge", "Ge", "Ge", "Ge", "Ge", "Ge", "Ge", "Ge", "Ge", "Ge", "Ge", "Ge", "Ge", "Ge", "Ge", "Ge", "Ge", "Ge", "Ge", "Ge", "Ge", "Ge", "Ge", "Ge", "Ni", "Ni", "Ge", "Ge", "Ge", "Ge", "Ge", "Ni", "Ge", "Ni", "Ni", "Ni", "Ni", "Ni", "Ni", "B", "B", "Ni", "Ni", "B", "Ni", "Ni", "Ni", "Ni", "Ni", "Ni", "Ni", "Ni", "Ni", "B", "B", "B", "B", "B", "B", "Ni", "Ni", "Ni", "Ni", "Ni", "Ni", "Ni", "Ni", "Ni", "Ni", "Ni", "Ni", "B", "B", "B", "B", "B", "B", "Ni", "Ni", "Ni", "Ni", "Ni", "Ni", "Ni", "Ni", "Ni", "Ni", "Ni", "Ni", "B", "B", "B", "B", "B", "B", "Ni", "Ni", "Ni", "Ni", "Ni", "Ni", "Ni", "Ni", "Ni", "Ni", "Ni", "Ni", "B", "B", "B", "B", "B", "B", "Ni", "Ni", "Ni", "Ni", "Ni", "Ni", "Ni", "Ni", "Ni", "Ni", "Ni", "Ni", "B", "B", "B", "B", "B", "B"], "cartesian_positions_angstrom": [[-7.954, -0.627, -16.624], [-10.67, -8.648, -16.604], [-9.345, -4.662, -16.612], [-7.34, -10.684, -16.6], [-5.964, -6.676, -16.624], [-4.679, -2.617, -16.58], [-5.293, -11.06, -15.539], [-8.653, -9.091, -15.491], [-7.336, -5.138, -15.472], [-1.495, -1.194, -15.487], [-2.669, -3.131, -15.463], [-5.987, -0.988, -15.424], [-4.197, -9.206, -15.419], [-7.572, -7.26, -15.413], [-2.912, -5.221, -15.392], [-3.946, -7.105, -15.353], [-6.205, -3.122, -15.237], [-8.868, -11.236, -15.2], [-3.449, -0.697, -15.061], [-4.858, -4.652, -15.045], [-8.24, -2.802, -14.944], [-6.068, -8.66, -14.938], [-10.833, -10.622, -14.867], [-9.466, -6.585, -14.925], [-7.358, -10.551, -14.0], [-8.167, -0.565, -14.008], [-5.91, -6.421, -13.878], [-4.644, -2.475, -13.82], [-10.214, -8.496, -13.747], [-6.662, -1.951, -13.739], [-7.877, -7.917, -13.502], [-2.207, -1.974, -13.483], [-3.31, -5.648, -13.427], [-8.999, -4.634, -13.455], [-6.662, -3.992, -13.398], [-5.024, -10.464, -13.321], [-5.251, -0.136, -13.235], [-4.375, -8.075, -12.995], [-10.86, -10.33, -12.284], [-8.385, -2.461, -12.253], [-4.696, -4.177, -12.223], [-9.522, -6.554, -12.215], [-8.451, -10.362, -11.953], [-6.493, -9.197, -11.99], [-7.159, -0.553, -11.846], [-4.215, -1.636, -11.518], [-7.455, -7.019, -11.422], [-3.826, -6.517, -11.196], [-4.252, -9.134, -10.869], [-1.898, -2.014, -10.419], [-6.146, -1.975, -10.002], [-9.991, -10.056, -9.965], [-9.746, -6.104, -9.934], [-5.884, -6.071, -9.838], [-6.311, -9.918, -9.787], [-2.022, -3.947, -8.746], [-1.972, -0.087, -8.72], [-6.117, -3.994, -8.558], [-9.932, -8.05, -8.483], [-6.042, -0.017, -8.514], [-6.029, -7.994, -8.3], [-4.011, -3.992, -7.212], [-3.961, -0.043, -7.18], [-8.125, -3.983, -7.148], [-4.059, -12.018, -7.137], [-3.938, -8.038, -7.052], [-8.031, -8.024, -6.948], [-8.052, -5.965, -5.66], [-8.038, -1.988, -5.7], [-4.0, -5.988, -5.707], [-4.007, -2.019, -5.711], [-8.011, -10.097, -5.674], [-4.012, -10.046, -5.668], [-6.02, -10.033, -4.257], [-6.02, -6.02, -4.257], [-10.033, -10.033, -4.257], [-2.007, -6.02, -4.257], [-2.007, -2.007, -4.257], [-6.02, -2.007, -4.257], [-6.02, -8.027, -2.838], [-6.02, -4.013, -2.838], [-10.033, -8.027, -2.838], [-2.007, -4.013, -2.838], [-2.007, 0.0, -2.838], [-6.02, 0.0, -2.838], [-4.013, -12.04, -1.419], [-4.013, -8.027, -1.419], [-8.027, -12.04, -1.419], [-8.027, -8.027, -1.419], [-8.027, -4.013, -1.419], [-4.013, -4.013, -1.419], [-4.013, -10.033, 0.0], [-4.013, -6.02, 0.0], [-8.027, -10.033, 0.0], [-8.027, -6.02, 0.0], [-8.027, -2.007, 0.0], [-4.013, -2.007, 0.0], [-6.02, -2.007, 1.419], [-10.033, -10.033, 1.419], [-2.007, -2.007, 1.419], [-6.02, -10.033, 1.419], [-6.02, -6.02, 1.419], [-2.007, -6.02, 1.419], [-6.02, 0.0, 2.838], [-10.033, -8.027, 2.838], [-2.007, 0.0, 2.838], [-6.02, -8.027, 2.838], [-6.02, -4.013, 2.838], [-2.007, -4.013, 2.838], [-4.013, -4.013, 4.257], [-8.027, -12.04, 4.257], [-8.027, -4.013, 4.257], [-4.013, -12.04, 4.257], [-4.013, -8.027, 4.257], [-8.027, -8.027, 4.257], [-3.984, -2.005, 5.707], [-8.044, -10.01, 5.679], [-7.976, -2.003, 5.656], [-4.009, -10.026, 5.703], [-4.031, -6.029, 5.736], [-8.056, -6.033, 5.622], [-1.918, -2.06, 7.09], [-6.045, -9.99, 7.114], [-6.137, -6.044, 7.1], [-10.02, -9.971, 7.156], [-6.011, -1.963, 7.136], [-9.97, -6.003, 7.123], [-2.01, -0.013, 8.435], [-6.15, -4.006, 8.463], [-9.943, -11.976, 8.574], [-9.954, -7.966, 8.604], [-1.86, -4.026, 8.598], [-6.072, -8.017, 8.648], [-4.053, -4.532, 9.581], [-4.101, -11.562, 9.95], [-3.841, -0.747, 9.989], [-4.052, -7.071, 9.918], [-7.932, -3.96, 10.221], [-7.873, -8.456, 10.492], [-10.117, -8.021, 10.93], [-9.771, -11.742, 10.938], [-7.762, -1.621, 11.225], [-4.279, -2.988, 11.485], [-7.057, -10.885, 11.465], [-6.116, -6.946, 11.689], [-3.624, -9.773, 11.757], [-7.222, -5.071, 12.175], [-2.269, -6.029, 12.304], [-5.104, -11.804, 12.328], [-8.842, -9.722, 12.368], [-4.044, -7.599, 12.371], [-5.846, -1.607, 12.54], [-2.364, -3.632, 12.599], [-8.318, -7.264, 12.677], [-8.81, -11.779, 12.823], [-5.974, -3.642, 12.895], [-5.935, -9.163, 12.875], [-3.23, -1.157, 12.784], [-1.335, -1.729, 12.919], [-4.554, -5.088, 12.994], [-7.927, -3.071, 13.127], [-10.662, -11.24, 13.146], [-7.181, -11.039, 13.951], [-10.488, -8.889, 13.991], [-9.061, -5.076, 14.06], [-5.836, -6.978, 14.057], [-4.373, -2.936, 14.111], [-7.794, -0.956, 14.143], [-1.745, -0.447, 14.322], [-4.444, -8.47, 14.303], [-3.029, -4.471, 14.374], [-9.142, -10.455, 14.331], [-6.371, -2.462, 14.41], [-7.736, -6.512, 14.491], [-4.679, -10.618, 14.493], [-6.612, -4.664, 14.552], [-3.306, -6.614, 14.537], [-8.005, -8.695, 14.548], [-1.891, -2.579, 14.661], [-5.256, -0.585, 14.641], [-5.959, -9.009, 15.634], [-9.311, -7.053, 15.673], [-4.585, -4.992, 15.687], [-10.678, -11.014, 15.664], [-3.245, -0.973, 15.692], [-7.901, -3.038, 15.72], [-3.441, -3.112, 15.974], [-8.129, -5.17, 15.943], [-4.793, -7.121, 15.924], [-9.505, -9.155, 15.87], [-6.133, -11.132, 15.879], [-6.802, -1.102, 15.976], [-2.057, -4.611, 16.208], [-6.732, -6.608, 16.259], [-3.435, -8.608, 16.171], [-8.099, -10.632, 16.174], [-0.753, -0.569, 16.244], [-5.402, -2.58, 16.255], [-1.878, -2.426, 17.263], [-6.557, -4.426, 17.275], [-3.226, -6.442, 17.248], [-7.932, -8.458, 17.238], [-4.579, -10.429, 17.236], [-5.232, -0.388, 17.265], [-3.837, -1.874, 17.544], [-8.522, -3.913, 17.543], [-5.174, -5.894, 17.544], [-9.89, -7.928, 17.516], [-6.539, -9.91, 17.514], [-11.217, -11.906, 17.538], [-4.038, -4.02, 17.792], [-8.735, -6.041, 17.773], [-5.398, -8.038, 17.761], [-10.081, -10.029, 17.751], [-2.705, 0.026, 17.775], [-7.392, -1.993, 17.796], [-2.021, -4.432, 18.882], [-6.724, -6.426, 18.897], [-3.386, -8.444, 18.874], [-8.082, -10.447, 18.874], [-0.702, -0.412, 18.898], [-5.376, -2.399, 18.883], [-5.588, -4.56, 19.129], [-2.236, -6.534, 19.147], [-6.935, -8.571, 19.097], [-3.584, -10.563, 19.108], [-4.25, -0.529, 19.133], [-0.886, -2.52, 19.135], [-4.207, -6.047, 19.405], [-8.887, -8.024, 19.403], [-5.536, -10.04, 19.397], [-6.211, 0.01, 19.414], [-2.847, -1.998, 19.401], [-7.536, -3.992, 19.42], [-4.007, -3.843, 20.369], [-8.687, -5.836, 20.469], [-5.385, -7.867, 20.41], [-10.07, -9.845, 20.436], [-6.711, -11.86, 20.413], [-7.352, -1.822, 20.517], [-5.971, -3.318, 20.71], [-2.653, -5.348, 20.743], [-7.346, -7.328, 20.715], [-3.998, -9.304, 20.781], [-8.657, -11.326, 20.743], [-1.273, -1.271, 20.769]]}}, {"contact_face": "(310)", "contact_strains_percent": [2.1, -3.9], "area_angstrom2": 96.6, "formula": "B44Ge92Ni98", "electron_barrier_eV": 0.57, "hole_barrier_eV": 0.08, "interface_energy_J_per_m2": 1.39, "depth_of_the_deepest_atom_whose_bonding_differs_from_the_bulks_angstrom": 4.2, "k_mesh": [4, 2, 1], "largest_force_eV_per_angstrom": 0.051, "relaxation_settled": true, "thickest_mixed_layer_angstrom": 1.4, "contact_atoms": 142, "contact_atoms_over_3.6_angstrom_from_the_semiconductors": 79, "structure_from_the_learned_potential": {"lattice_angstrom": [[-8.027, 0.0, 0.0], [-4.013, -12.04, 0.0], [-0.751, 5.688, 33.956]], "species": ["Ni", "Ni", "Ni", "Ni", "Ni", "Ni", "Ni", "Ni", "Ni", "Ni", "Ni", "Ni", "B", "B", "B", "B", "B", "Ni", "Ni", "Ni", "Ni", "Ni", "Ni", "B", "Ni", "B", "Ni", "Ni", "B", "B", "Ni", "Ni", "Ni", "Ni", "Ge", "Ni", "Ni", "Ge", "Ge", "Ni", "Ni", "Ni", "Ni", "Ge", "Ge", "Ni", "Ge", "Ge", "Ge", "Ge", "Ge", "Ge", "Ge", "Ge", "Ge", "Ge", "Ge", "Ge", "Ge", "Ge", "Ge", "Ge", "Ge", "Ge", "Ge", "Ge", "Ge", "Ge", "Ge", "Ge", "Ge", "Ge", "Ge", "Ge", "Ge", "Ge", "Ge", "Ge", "Ge", "Ge", "Ge", "Ge", "Ge", "Ge", "Ge", "Ge", "Ge", "Ge", "Ge", "Ge", "Ge", "Ge", "Ge", "Ge", "Ge", "Ge", "Ge", "Ge", "Ge", "Ge", "Ge", "Ge", "Ge", "Ge", "Ge", "Ge", "Ge", "Ge", "Ge", "Ge", "Ge", "Ge", "Ge", "Ge", "Ge", "Ge", "Ge", "Ge", "Ge", "Ge", "Ge", "Ge", "Ge", "Ge", "Ge", "Ge", "Ge", "Ge", "Ge", "Ge", "Ni", "Ni", "Ge", "Ge", "Ge", "Ni", "Ni", "Ni", "Ni", "Ni", "B", "B", "B", "B", "B", "Ni", "Ni", "Ni", "Ni", "Ni", "Ni", "Ni", "Ni", "Ni", "Ni", "Ni", "B", "B", "B", "B", "B", "B", "Ni", "Ni", "Ni", "Ni", "Ni", "Ni", "Ni", "Ni", "Ni", "Ni", "Ni", "Ni", "B", "B", "B", "B", "B", "B", "Ni", "Ni", "Ni", "Ni", "Ni", "Ni", "Ni", "Ni", "Ni", "Ni", "Ni", "Ni", "B", "B", "B", "B", "B", "B", "Ni", "Ni", "Ni", "Ni", "Ni", "Ni", "Ni", "Ni", "Ni", "Ni", "Ni", "Ni", "B", "B", "B", "B", "B", "B", "Ni", "Ni", "Ni", "Ni", "Ni", "Ni", "Ni", "Ni", "Ni", "Ni", "Ni", "Ni", "B", "B", "B", "B", "B", "B"], "cartesian_positions_angstrom": [[-4.385, -0.981, -15.185], [-8.536, -4.404, -15.114], [-7.262, -8.357, -15.06], [-2.969, -5.025, -15.102], [-9.736, -9.039, -15.044], [-2.034, -0.356, -14.961], [-0.684, -2.264, -14.172], [-4.969, -5.514, -14.038], [-6.377, -1.444, -14.065], [-7.402, -6.212, -13.992], [-3.684, -9.659, -13.965], [-6.148, -10.208, -13.969], [-7.676, -11.533, -13.867], [-2.062, -3.672, -13.802], [-9.499, -5.583, -13.755], [-8.805, -7.77, -13.723], [-8.223, -9.651, -13.678], [-5.248, -7.856, -13.605], [-3.992, -3.09, -13.62], [-6.582, -3.8, -13.553], [-2.788, -7.19, -13.525], [-4.298, -11.98, -13.379], [-9.625, -11.171, -13.406], [-2.276, -0.059, -12.846], [-4.118, -0.933, -12.635], [-5.526, -2.378, -12.517], [-7.271, -8.261, -12.431], [-3.0, -4.949, -12.458], [-4.947, -4.334, -12.393], [-3.721, -8.454, -12.35], [-8.682, -4.193, -12.348], [-9.731, -9.002, -12.254], [-2.086, -2.123, -12.133], [-8.968, -6.564, -12.024], [-7.796, -1.968, -12.037], [-7.637, -10.654, -11.911], [-5.209, -9.643, -11.793], [-6.792, -5.732, -11.806], [-11.231, -10.87, -11.635], [-5.495, -11.967, -11.044], [-5.954, -0.888, -11.075], [-6.329, -3.548, -11.005], [-2.984, -7.311, -10.894], [-3.988, -2.697, -10.838], [-5.306, -7.508, -10.781], [-4.583, -5.197, -10.586], [-2.05, -5.313, -10.352], [-9.198, -9.945, -10.127], [-6.49, -10.089, -9.873], [-1.503, -1.965, -9.728], [-7.029, -2.08, -9.297], [-10.148, -7.934, -8.8], [-9.943, -11.942, -8.666], [-5.989, -4.372, -8.696], [-6.126, -8.036, -8.494], [-5.962, -12.01, -8.423], [-1.938, -3.956, -8.362], [-8.194, -7.937, -7.187], [-4.037, -8.073, -7.17], [-11.932, -11.927, -7.108], [-4.066, -4.0, -7.141], [-4.019, -0.048, -7.108], [-7.905, -4.108, -7.075], [-8.038, -6.054, -5.633], [-7.991, -1.992, -5.724], [-4.013, -6.038, -5.726], [-4.024, -2.027, -5.665], [-8.05, -10.006, -5.74], [-4.001, -9.984, -5.645], [-6.02, -10.033, -4.257], [-6.02, -6.02, -4.257], [-10.033, -10.033, -4.257], [-2.007, -6.02, -4.257], [-2.007, -2.007, -4.257], [-6.02, -2.007, -4.257], [-6.02, -8.027, -2.838], [-6.02, -4.013, -2.838], [-10.033, -8.027, -2.838], [-2.007, -4.013, -2.838], [-2.007, 0.0, -2.838], [-6.02, 0.0, -2.838], [-4.013, -12.04, -1.419], [-4.013, -8.027, -1.419], [-8.027, -12.04, -1.419], [-8.027, -8.027, -1.419], [-8.027, -4.013, -1.419], [-4.013, -4.013, -1.419], [-4.013, -10.033, 0.0], [-4.013, -6.02, 0.0], [-8.027, -10.033, 0.0], [-8.027, -6.02, 0.0], [-8.027, -2.007, 0.0], [-4.013, -2.007, 0.0], [-6.02, -2.007, 1.419], [-10.033, -10.033, 1.419], [-2.007, -2.007, 1.419], [-6.02, -10.033, 1.419], [-6.02, -6.02, 1.419], [-2.007, -6.02, 1.419], [-6.02, 0.0, 2.838], [-10.033, -8.027, 2.838], [-2.007, 0.0, 2.838], [-6.02, -8.027, 2.838], [-6.02, -4.013, 2.838], [-2.007, -4.013, 2.838], [-4.013, -4.013, 4.257], [-8.027, -12.04, 4.257], [-8.027, -4.013, 4.257], [-4.013, -12.04, 4.257], [-4.013, -8.027, 4.257], [-8.027, -8.027, 4.257], [-4.118, -1.978, 5.714], [-8.02, -10.065, 5.67], [-8.15, -2.042, 5.669], [-4.043, -9.992, 5.706], [-3.899, -6.031, 5.741], [-7.862, -6.02, 5.653], [-10.02, -10.082, 7.091], [-2.126, -2.037, 7.13], [-9.808, -6.136, 7.142], [-6.07, -9.952, 7.154], [-6.207, -1.955, 7.15], [-5.906, -6.064, 7.235], [-5.812, -12.03, 8.484], [-7.286, -0.214, 8.624], [-5.759, -3.94, 8.616], [-6.644, -8.038, 8.684], [-9.258, -8.144, 8.626], [-8.449, -4.93, 8.991], [-3.475, -5.846, 9.422], [-10.22, -10.302, 9.391], [-7.568, -2.632, 9.532], [-2.018, -2.918, 9.508], [-4.163, -9.389, 10.1], [-8.744, -11.901, 10.235], [-4.137, -3.761, 10.354], [-8.09, -6.983, 10.447], [-10.632, -7.727, 10.468], [-6.584, -11.09, 10.5], [-0.656, -0.742, 10.778], [-6.683, -1.267, 10.81], [-6.031, -3.019, 10.805], [-5.201, -5.391, 10.912], [-4.624, -7.12, 10.905], [-11.196, -11.381, 10.887], [-7.208, -4.672, 10.966], [-6.075, -8.579, 10.892], [-2.966, -1.436, 10.985], [-9.701, -5.182, 10.988], [-8.377, -9.386, 10.931], [-5.037, -1.793, 11.974], [-4.779, -10.624, 12.028], [-10.379, -9.919, 12.03], [-6.217, -6.538, 12.116], [-7.584, -2.529, 12.118], [-3.636, -5.847, 12.166], [-6.128, -12.116, 12.255], [-7.592, -8.036, 12.259], [-8.227, -5.953, 12.293], [-6.87, -9.968, 12.259], [-1.52, -1.985, 12.358], [-8.884, -3.994, 12.378], [-2.886, -3.465, 12.49], [-8.232, -11.492, 12.505], [-5.33, -4.121, 12.542], [-9.57, -7.49, 12.551], [-3.991, -8.177, 12.553], [-6.68, -0.178, 12.618], [-6.01, -8.667, 13.589], [-7.332, -4.65, 13.651], [-3.103, -1.318, 13.609], [-0.653, -0.659, 13.663], [-9.784, -5.328, 13.631], [-8.444, -9.355, 13.592], [-3.108, -6.88, 13.882], [-4.459, -2.8, 13.861], [-9.804, -10.838, 13.851], [-10.475, -8.813, 13.867], [-3.81, -4.723, 13.91], [-5.11, -0.786, 13.89], [-7.616, -6.957, 14.14], [-8.959, -2.956, 14.18], [-6.269, -10.972, 14.076], [-5.154, -6.269, 14.185], [-6.49, -2.268, 14.171], [-3.816, -10.299, 14.137], [-4.042, -8.157, 15.172], [-5.379, -4.119, 15.202], [-10.721, -12.156, 15.184], [-9.622, -7.461, 15.209], [-2.94, -3.442, 15.238], [-8.265, -11.477, 15.191], [-5.413, -9.641, 15.403], [-6.757, -5.612, 15.454], [-8.071, -1.615, 15.471], [-4.749, -11.605, 15.462], [-6.078, -7.598, 15.464], [-7.417, -3.587, 15.495], [-9.877, -9.771, 15.685], [-3.21, -5.752, 15.712], [-4.542, -1.732, 15.716], [-7.442, -9.086, 15.7], [-8.795, -5.076, 15.752], [-2.1, -1.065, 15.746], [-6.307, -10.944, 16.738], [-7.649, -6.944, 16.764], [-9.009, -2.923, 16.782], [-3.858, -10.275, 16.757], [-5.23, -6.251, 16.793], [-6.546, -2.254, 16.815], [-3.658, -0.403, 17.026], [-9.031, -8.416, 17.001], [-2.389, -4.402, 17.044], [-3.019, -2.385, 17.079], [-8.339, -10.41, 17.027], [-9.725, -6.381, 17.051], [-8.147, -0.536, 17.286], [-5.47, -8.562, 17.252], [-6.844, -4.556, 17.307], [-9.711, -11.894, 17.295], [-3.072, -7.864, 17.293], [-4.406, -3.881, 17.344], [-4.583, -1.713, 18.338], [-9.917, -9.724, 18.305], [-3.308, -5.734, 18.402], [-2.115, -1.058, 18.394], [-7.49, -9.074, 18.293], [-8.882, -5.009, 18.332], [-5.944, -3.254, 18.629], [-11.265, -11.249, 18.59], [-4.74, -7.137, 18.606], [-5.362, -5.266, 18.661], [-6.624, -1.161, 18.63], [-3.904, -9.236, 18.576]]}, "structure_relaxed_in_r2scan": {"lattice_angstrom": [[-8.027, 0.0, 0.0], [-4.013, -12.04, 0.0], [-0.728, 5.705, 33.946]], "species": ["Ni", "Ni", "Ni", "Ni", "Ni", "Ni", "Ni", "Ni", "Ni", "Ni", "Ni", "Ni", "B", "B", "B", "B", "B", "Ni", "Ni", "Ni", "Ni", "Ni", "Ni", "B", "Ni", "B", "Ni", "Ni", "B", "B", "Ni", "Ni", "Ni", "Ni", "Ge", "Ni", "Ni", "Ge", "Ge", "Ni", "Ni", "Ni", "Ni", "Ge", "Ge", "Ni", "Ge", "Ge", "Ge", "Ge", "Ge", "Ge", "Ge", "Ge", "Ge", "Ge", "Ge", "Ge", "Ge", "Ge", "Ge", "Ge", "Ge", "Ge", "Ge", "Ge", "Ge", "Ge", "Ge", "Ge", "Ge", "Ge", "Ge", "Ge", "Ge", "Ge", "Ge", "Ge", "Ge", "Ge", "Ge", "Ge", "Ge", "Ge", "Ge", "Ge", "Ge", "Ge", "Ge", "Ge", "Ge", "Ge", "Ge", "Ge", "Ge", "Ge", "Ge", "Ge", "Ge", "Ge", "Ge", "Ge", "Ge", "Ge", "Ge", "Ge", "Ge", "Ge", "Ge", "Ge", "Ge", "Ge", "Ge", "Ge", "Ge", "Ge", "Ge", "Ge", "Ge", "Ge", "Ge", "Ge", "Ge", "Ge", "Ge", "Ge", "Ge", "Ge", "Ge", "Ge", "Ni", "Ni", "Ge", "Ge", "Ge", "Ni", "Ni", "Ni", "Ni", "Ni", "B", "B", "B", "B", "B", "Ni", "Ni", "Ni", "Ni", "Ni", "Ni", "Ni", "Ni", "Ni", "Ni", "Ni", "B", "B", "B", "B", "B", "B", "Ni", "Ni", "Ni", "Ni", "Ni", "Ni", "Ni", "Ni", "Ni", "Ni", "Ni", "Ni", "B", "B", "B", "B", "B", "B", "Ni", "Ni", "Ni", "Ni", "Ni", "Ni", "Ni", "Ni", "Ni", "Ni", "Ni", "Ni", "B", "B", "B", "B", "B", "B", "Ni", "Ni", "Ni", "Ni", "Ni", "Ni", "Ni", "Ni", "Ni", "Ni", "Ni", "Ni", "B", "B", "B", "B", "B", "B", "Ni", "Ni", "Ni", "Ni", "Ni", "Ni", "Ni", "Ni", "Ni", "Ni", "Ni", "Ni", "B", "B", "B", "B", "B", "B"], "cartesian_positions_angstrom": [[-4.39, -0.986, -15.162], [-8.551, -4.408, -15.105], [-7.281, -8.361, -15.062], [-2.978, -5.036, -15.093], [-9.748, -9.048, -15.04], [-2.032, -0.363, -14.967], [-0.695, -2.265, -14.152], [-4.994, -5.515, -14.052], [-6.374, -1.446, -14.041], [-7.406, -6.216, -13.984], [-3.705, -9.638, -13.963], [-6.159, -10.211, -13.962], [-7.663, -11.559, -13.859], [-2.06, -3.694, -13.794], [-9.497, -5.59, -13.754], [-8.82, -7.767, -13.732], [-8.228, -9.66, -13.687], [-5.276, -7.843, -13.59], [-3.989, -3.105, -13.6], [-6.596, -3.799, -13.552], [-2.791, -7.198, -13.512], [-4.274, -11.962, -13.43], [-9.607, -11.187, -13.392], [-2.255, -0.078, -12.852], [-4.101, -0.94, -12.602], [-5.522, -2.381, -12.498], [-7.306, -8.284, -12.44], [-3.008, -4.966, -12.465], [-4.965, -4.356, -12.4], [-3.74, -8.438, -12.334], [-8.704, -4.209, -12.322], [-9.742, -9.022, -12.248], [-2.08, -2.128, -12.108], [-8.975, -6.577, -12.022], [-7.799, -1.978, -12.028], [-7.639, -10.668, -11.904], [-5.239, -9.6, -11.802], [-6.801, -5.75, -11.782], [-11.254, -10.816, -11.661], [-5.37, -11.955, -11.087], [-5.996, -0.837, -11.106], [-6.343, -3.563, -11.01], [-2.979, -7.319, -10.891], [-3.973, -2.786, -10.876], [-5.306, -7.49, -10.729], [-4.568, -5.186, -10.58], [-2.041, -5.326, -10.33], [-9.167, -9.942, -10.108], [-6.475, -10.13, -9.878], [-1.491, -2.0, -9.716], [-7.025, -2.08, -9.302], [-10.113, -7.942, -8.792], [-9.974, -11.933, -8.686], [-6.002, -4.356, -8.681], [-6.1, -8.107, -8.466], [-5.978, -12.046, -8.42], [-1.938, -3.981, -8.338], [-8.173, -7.931, -7.181], [-4.005, -8.078, -7.157], [-11.945, -11.94, -7.107], [-4.077, -3.993, -7.134], [-4.044, -0.035, -7.114], [-7.905, -4.087, -7.051], [-8.033, -6.043, -5.629], [-7.991, -1.989, -5.71], [-4.016, -6.032, -5.725], [-4.022, -2.022, -5.666], [-8.049, -10.002, -5.743], [-4.002, -9.996, -5.641], [-6.02, -10.033, -4.257], [-6.02, -6.02, -4.257], [-10.033, -10.033, -4.257], [-2.007, -6.02, -4.257], [-2.007, -2.007, -4.257], [-6.02, -2.007, -4.257], [-6.02, -8.027, -2.838], [-6.02, -4.013, -2.838], [-10.033, -8.027, -2.838], [-2.007, -4.013, -2.838], [-2.007, 0.0, -2.838], [-6.02, 0.0, -2.838], [-4.013, -12.04, -1.419], [-4.013, -8.027, -1.419], [-8.027, -12.04, -1.419], [-8.027, -8.027, -1.419], [-8.027, -4.013, -1.419], [-4.013, -4.013, -1.419], [-4.013, -10.033, 0.0], [-4.013, -6.02, 0.0], [-8.027, -10.033, 0.0], [-8.027, -6.02, 0.0], [-8.027, -2.007, 0.0], [-4.013, -2.007, 0.0], [-6.02, -2.007, 1.419], [-10.033, -10.033, 1.419], [-2.007, -2.007, 1.419], [-6.02, -10.033, 1.419], [-6.02, -6.02, 1.419], [-2.007, -6.02, 1.419], [-6.02, 0.0, 2.838], [-10.033, -8.027, 2.838], [-2.007, 0.0, 2.838], [-6.02, -8.027, 2.838], [-6.02, -4.013, 2.838], [-2.007, -4.013, 2.838], [-4.013, -4.013, 4.257], [-8.027, -12.04, 4.257], [-8.027, -4.013, 4.257], [-4.013, -12.04, 4.257], [-4.013, -8.027, 4.257], [-8.027, -8.027, 4.257], [-4.152, -1.976, 5.716], [-8.026, -10.072, 5.666], [-8.185, -2.038, 5.671], [-4.058, -9.995, 5.706], [-3.917, -6.035, 5.725], [-7.879, -6.026, 5.648], [-10.036, -10.06, 7.075], [-2.168, -2.013, 7.124], [-9.828, -6.186, 7.134], [-6.083, -9.961, 7.16], [-6.243, -2.0, 7.148], [-5.919, -6.077, 7.219], [-5.773, -12.035, 8.51], [-7.242, -0.243, 8.63], [-5.76, -3.982, 8.627], [-6.598, -8.038, 8.678], [-9.236, -8.168, 8.655], [-8.448, -4.938, 9.004], [-3.432, -5.81, 9.422], [-10.227, -10.306, 9.38], [-7.562, -2.665, 9.56], [-2.0, -2.938, 9.454], [-4.126, -9.339, 10.114], [-8.765, -11.913, 10.252], [-4.109, -3.728, 10.347], [-8.095, -7.001, 10.449], [-10.619, -7.682, 10.489], [-6.601, -11.112, 10.493], [-0.617, -0.714, 10.795], [-6.654, -1.276, 10.801], [-6.003, -3.048, 10.82], [-5.192, -5.35, 10.894], [-4.625, -7.085, 10.873], [-11.214, -11.326, 10.898], [-7.214, -4.675, 10.981], [-6.071, -8.577, 10.892], [-2.912, -1.458, 10.969], [-9.689, -5.17, 11.008], [-8.366, -9.391, 10.955], [-5.022, -1.774, 11.956], [-4.805, -10.572, 12.025], [-10.389, -9.889, 12.045], [-6.193, -6.526, 12.101], [-7.584, -2.519, 12.118], [-3.636, -5.837, 12.159], [-6.137, -12.076, 12.269], [-7.577, -8.031, 12.278], [-8.215, -5.958, 12.309], [-6.863, -9.958, 12.273], [-1.508, -1.973, 12.365], [-8.864, -4.002, 12.39], [-2.88, -3.458, 12.515], [-8.234, -11.479, 12.502], [-5.314, -4.102, 12.543], [-9.57, -7.48, 12.573], [-3.984, -8.149, 12.547], [-6.662, -0.161, 12.597], [-5.996, -8.647, 13.593], [-7.312, -4.644, 13.654], [-3.094, -1.302, 13.584], [-0.652, -0.638, 13.649], [-9.766, -5.319, 13.639], [-8.425, -9.344, 13.602], [-3.11, -6.847, 13.894], [-4.455, -2.779, 13.87], [-9.812, -10.802, 13.858], [-10.467, -8.818, 13.877], [-3.786, -4.742, 13.918], [-5.102, -0.782, 13.886], [-7.609, -6.948, 14.132], [-8.948, -2.942, 14.17], [-6.279, -10.956, 14.084], [-5.153, -6.263, 14.188], [-6.486, -2.267, 14.168], [-3.83, -10.286, 14.141], [-4.023, -8.146, 15.168], [-5.358, -4.113, 15.2], [-10.721, -12.145, 15.159], [-9.612, -7.459, 15.207], [-2.934, -3.434, 15.238], [-8.269, -11.47, 15.186], [-5.409, -9.62, 15.415], [-6.746, -5.603, 15.461], [-8.072, -1.599, 15.465], [-4.742, -11.596, 15.458], [-6.065, -7.602, 15.463], [-7.4, -3.59, 15.488], [-9.881, -9.764, 15.698], [-3.199, -5.747, 15.72], [-4.537, -1.727, 15.713], [-7.442, -9.079, 15.701], [-8.785, -5.072, 15.761], [-2.101, -1.055, 15.734], [-6.299, -10.938, 16.735], [-7.634, -6.938, 16.764], [-9.005, -2.912, 16.771], [-3.86, -10.259, 16.765], [-5.217, -6.243, 16.79], [-6.544, -2.248, 16.798], [-3.659, -0.389, 17.02], [-9.015, -8.41, 17.002], [-2.378, -4.388, 17.042], [-3.013, -2.368, 17.067], [-8.329, -10.407, 17.025], [-9.704, -6.389, 17.048], [-8.146, -0.526, 17.27], [-5.474, -8.553, 17.255], [-6.836, -4.547, 17.316], [-9.711, -11.89, 17.28], [-3.064, -7.851, 17.294], [-4.397, -3.871, 17.356], [-4.572, -1.699, 18.339], [-9.908, -9.713, 18.307], [-3.292, -5.72, 18.407], [-2.103, -1.05, 18.39], [-7.484, -9.07, 18.3], [-8.873, -5.007, 18.341], [-5.953, -3.214, 18.622], [-11.26, -11.243, 18.586], [-4.692, -7.161, 18.584], [-5.345, -5.246, 18.644], [-6.619, -1.159, 18.608], [-3.9, -9.21, 18.576]]}}], "notes_on_the_results": {"notes": ["in 1 of its 3 cells the two crystals have mixed, so the interface isn't abrupt: the barrier there is that of the mixed layer found, and not of the contact's own crystal and face, and the interface energy includes the heat of that reaction, as far as this thin cell and short search let it go", "the search could add or remove atoms at the chemical potentials given, as if from a reservoir, and the interface energy includes what that gained; had the two crystals been their only source, with pure elements left over, the same cells would give 1.39 J/m², or less if those elements reacted in turn"]}, "run_times": ["structure search with the learned potential PET-MAD, 3 runs (234 to 269 atoms): 1,252 to 1,696 s each on 16 vCPUs (AMD EPYC, Intel Xeon).", "r²SCAN relaxation in our DFT code, 3 runs (234 to 269 atoms): 205 to 494 s each on 60 vCPUs (AMD EPYC, Intel Xeon).", "r²SCAN single point in our DFT code (269 atoms): 2,296 s on 60 vCPUs (Intel Xeon).", "r²SCAN single point in our DFT code, 2 runs (234 to 246 atoms): 180 to 208 s each on 60 vCPUs (AMD EPYC)."]}